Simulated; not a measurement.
{"formula": "La4AsP2S", "space_group": "Imma", "property": "relaxed structure and formation energy", "method": {"name": "r²SCAN+rVV10", "program": "dft"}, "notes": ["A learned potential took the relaxation's first steps, and DFT finished it. No distortion of lower symmetry was looked for, except any that an order of spins or orbitals brings, so the crystal may be unstable against one.", "The hull is built from a list of measured and predicted phases of these elements, in the same method. Most of those were relaxed by a learned potential and then loosely by DFT, which in a few left the potential's cell as it was.", "The states at the Fermi level are averaged over about 0.1 eV.", "A label such as La1 counts that element's sites, in the structure's order.", "Our list of phases has no other structure of this formula, so none was compared."], "values": {"formation_energy_eV_per_atom": -2.026, "energy_above_hull_meV_per_atom": 5, "cohesive_energy_eV_per_atom": 5.79, "band_gap_eV": 0.0, "states_at_fermi_level_per_eV_per_atom": 0.25, "unenhanced_sommerfeld_coefficient_mJ_per_K2_per_mol_of_atoms": 0.59, "density_g_per_cm3": 5.47, "volume_Å3_per_atom": 27.5, "magnetic_order": "none", "dimensions_of_bonding": 3, "is_polar": false, "nearest_neighbours_Å": {"La–P": 2.99, "La–S": 3.03, "La–As": 3.04}, "neighbours": {"La1": "3 P at 3.00 Å, 1 S at 3.03 Å and 2 As at 3.04 Å [LaP₃SAs₂ octahedron]", "La2": "3 P at 2.99 Å, 1 As at 3.04 Å and 2 S at 3.05 Å [LaP₃AsS₂ octahedron]", "As": "6 La at 3.04 Å", "P1": "6 La (4 at 2.99 and 2 at 3.00 Å)", "P2": "6 La (2 at 2.99 and 4 at 3.00 Å)", "S": "6 La (2 at 3.03 and 4 at 3.05 Å)"}, "lowest_mixture_of_other_formulas": [{"formula": "La3P2S", "space_group": "Immm", "share_of_atoms": 0.5, "formation_energy_eV_per_atom": -2.094, "structure_is_from": "Alexandria"}, {"formula": "La6As5S", "space_group": "C2/m", "share_of_atoms": 0.3, "formation_energy_eV_per_atom": -1.968, "structure_is_from": "Alexandria"}, {"formula": "La6P5S", "space_group": "C2/m", "share_of_atoms": 0.2, "formation_energy_eV_per_atom": -1.971, "structure_is_from": "Alexandria"}], "energy_above_that_mixture_meV_per_atom": 5}, "structure": {"cell": {"a": 8.538, "b": 8.543, "c": 12.064}, "sites": [["La", "8h", 0, 0.0038, 0.7515], ["La", "8i", 0.2458, 0.25, 0.998], ["As", "4c", 0.25, 0.25, 0.25], ["P", "4a", 0, 0, 0], ["P", "4d", 0.25, 0.25, 0.75], ["S", "4b", 0, 0, 0.5]], "relaxed_in": "r²SCAN+rVV10", "before_relaxation": {"source": "a calculated one from the Alexandria database", "space_group": "Imma", "cell": {"a": 8.549, "b": 8.553, "c": 12.082}, "sites": [["La", "8h", 0, 0.0043, 0.7516], ["La", "8i", 0.2457, 0.25, 0.9977], ["As", "4c", 0.25, 0.25, 0.25], ["P", "4a", 0, 0, 0], ["P", "4d", 0.25, 0.25, 0.75], ["S", "4b", 0, 0, 0.5]]}}, "notes_on_the_results": {"notes": ["Through its 2 As, 3 P and 1 S, La1 shares edges with 12 La, and corners with 6 La (La–P/S/As–La 180°). Through its 1 As, 3 P and 2 S, La2 shares edges with 12 La, and corners with 6 La (La–P/As/S–La 180°).", "The formation energy is relative to double hcp La, grey As, black P (measured enthalpies usually start from red P or else from white P, which lies higher) and orthorhombic S₈.", "The relaxed crystal is itself among the listed phases, one from Alexandria.", "No lower state came from starting with parallel spins.", "Its electrons could fill whole bands, but these overlap the next by at least 1.41 eV."], "on_the_method": {"known_error": "On compounds with a large volume per atom in our tests, it missed measured formation enthalpies by 0.06 eV per atom and volumes by 1.7% on average. Its competing phases and elements may have used any of our builds. Put on one zero, their energies agreed within 0.13 meV per atom in nine of ten, but about one magnetic run in fifty ended in another state."}}, "run_times": {"relaxation_and_ground_state": ["The learned potential PET-MAD, first guess at the structure, which DFT may not use (16 atoms): 13 s on 4 vCPUs (AMD EPYC).", "r²SCAN+rVV10 single point, 2 runs (16 atoms): 15 s (4×4×4 k-mesh, light settings) and 21 s (3×3×3 k-mesh, spin-polarised) on 4 vCPUs (AMD EPYC).", "r²SCAN+rVV10 single point, 3 runs (16 atoms): from 9 s (4×4×4 k-mesh, spin-polarised, light settings) to 12 s (192 k-points) on 16 vCPUs (AMD EPYC), summing to 31 s.", "r²SCAN+rVV10 relaxation (16 atoms, 108 k-points, 4 steps): 17 s on 16 vCPUs (AMD EPYC).", "r²SCAN+rVV10 single point with band energies (16 atoms, 5×5×5 k-mesh, bands at 95 k-points): 28 s on 16 vCPUs (AMD EPYC).", "Together these used 24 vCPU-minutes."]}}